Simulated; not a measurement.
{"formula": "Ta2NiGe", "space_group": "P2_1/m", "property": "Bader charges", "method": {"name": "r²SCAN, with Bader's analysis of the density", "program": "our DFT code", "known_error": "In our tests on over 100 crystals, our DFT code's and VASP's mean charges of an element differed by 0.01 e in the median, and by about 0.3 e at most, in perchlorates, where our DFT code's match a calculation with all the electrons."}, "notes": ["A Bader charge is not an oxidation state: in a salt it's usually smaller, and in an alloy it also counts how the atoms share the space.", "Our own script averages the atoms' charges, and gives any maximum of the density on a bond between two like atoms of a non-metal or metalloid to those atoms.", "Electrons between the atoms, as in an electride, count as an atom's unless the density has a maximum there.", "The values leave out spin–orbit coupling."], "structure": {"cell": {"a": 5.118, "b": 3.608, "c": 7.044, "beta": 110.03}, "sites": [["Ta", "2e", 0.1886, 0.25, 0.4281], ["Ta", "2e", 0.1971, 0.25, 0.9185], ["Ni", "2e", 0.6548, 0.25, 0.2913], ["Ge", "2e", 0.6474, 0.25, 0.7861]], "relaxed_in": "r²SCAN", "starting_structure": "a calculated one from the Alexandria database"}, "values": {"mean_charges_e": {"Ta": 1.12, "Ni": -1.13, "Ge": -1.11}, "mean_basin_volumes_Å3": {"Ta": 15.0, "Ni": 14.2, "Ge": 17.0}}, "ground_state": {"method": "r²SCAN", "program": "our DFT code", "energy_above_hull_meV_per_atom": 64, "magnetic_order": "none"}, "run_times": {"this_property": ["Our DFT code, r²SCAN single point with Bader charges (8 atoms, 700 k-points): 17 s on 16 vCPUs (AMD EPYC)."]}}